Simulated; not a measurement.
{"formula": "MnFe3Rh12", "space_group": "P4/mmm", "property": "relaxed structure and formation energy", "method": {"name": "r²SCAN", "program": "dft", "known_error": "On magnetic metals in our tests, it missed measured formation enthalpies by 0.08 eV per atom and volumes by 2% on average. Its competing phases and elements may have used any of our builds. Put on one zero, their energies agreed within 0.13 meV per atom in nine of ten, but about one magnetic run in fifty ended in another state."}, "notes": ["A learned potential took the relaxation's first steps, and DFT finished it. No distortion of lower symmetry was looked for, except any that an order of spins or orbitals brings, so the crystal may be unstable against one.", "The hull is built from a list of measured and predicted phases of these elements, in the same method. Most of those were relaxed by a learned potential and then loosely by DFT, which in a few left the potential's cell as it was.", "In our tests the cohesive energies of 22 transition metals missed by 0.4 eV per atom on average, and a compound carries its elements' errors in proportion.", "The states at the Fermi level are averaged over about 0.1 eV.", "A label such as Fe1 counts that element's sites, in the structure's order.", "The formation energy is relative to antiferromagnetic δ-Mn (lower in r²SCAN than its usual form), ferromagnetic bcc Fe and fcc Rh.", "Our list of phases has no other structure of this formula, so none was compared.", "r²SCAN puts the magnetic metals Cr, Fe and Co too low in energy beside many of their compounds, so one that has been made can seem unstable, most of all where that element is among its competing phases. In our tests, the formation energies of CoSb, Co₂P, Zr₂Co, HfCo₂, FeGe, FeSi and Cr₃Si lay about 0.1 to 0.2 eV per atom above measured ones, but those of Pt's alloys with Cr or Fe (CrPt₃, FePt, FePt₃ and Fe₃Pt) lay about as far below.", "r²SCAN can give a metal moments that are too large, or that the real one lacks, and can choose the wrong order."], "structure": {"cell": {"a": 3.785, "c": 15.146}, "sites": [["Mn", "1a", 0, 0, 0], ["Fe", "1b", 0, 0, 0.5], ["Fe", "2g", 0, 0, 0.251], ["Rh", "1c", 0.5, 0.5, 0], ["Rh", "1d", 0.5, 0.5, 0.5], ["Rh", "2h", 0.5, 0.5, 0.2507], ["Rh", "4i", 0, 0.5, 0.1273], ["Rh", "4i", 0, 0.5, 0.3755]], "relaxed_in": "r²SCAN", "before_relaxation": {"source": "a calculated one from the Alexandria database", "space_group": "P4/mmm", "cell": {"a": 3.81, "c": 15.202}, "sites": [["Mn", "1a", 0, 0, 0], ["Fe", "1b", 0, 0, 0.5], ["Fe", "2g", 0, 0, 0.2498], ["Rh", "1c", 0.5, 0.5, 0], ["Rh", "1d", 0.5, 0.5, 0.5], ["Rh", "2h", 0.5, 0.5, 0.2501], ["Rh", "4i", 0, 0.5, 0.1254], ["Rh", "4i", 0, 0.5, 0.3749]]}}, "values": {"formation_energy_eV_per_atom": -0.136, "energy_above_hull_meV_per_atom": 21, "cohesive_energy_eV_per_atom": 5.29, "band_gap_eV": 0.0, "states_at_fermi_level_per_eV_per_atom": 0.9, "unenhanced_sommerfeld_coefficient_mJ_per_K2_per_mol_of_atoms": 2.12, "density_g_per_cm3": 11.15, "volume_Å3_per_atom": 13.56, "magnetic_order": "ferrimagnetic", "kind_of_order_is_decided_in_this_method": true, "net_moment_μB_per_formula_unit": 9.07, "dimensions_of_bonding": 3, "is_polar": false, "nearest_neighbours_Å": {"Fe–Rh": 2.66, "Rh–Rh": 2.66, "Mn–Rh": 2.68}, "neighbours": {"Mn": "12 Rh (4 at 2.68 and 8 at 2.70 Å) [cuboctahedron]", "Fe1 and Fe2": "12 Rh at 2.66 to 2.68 Å [cuboctahedron]", "Rh1": "4 Mn at 2.68 Å and 8 Rh at 2.70 Å [cuboctahedron]", "Rh2, Rh3 and Rh5": "8 Rh at 2.66 to 2.68 Å and 4 Fe at 2.67 to 2.68 Å [cuboctahedron]", "Rh4": "8 Rh (2 at 2.66, 4 at 2.68 and 2 at 2.70 Å), 2 Fe at 2.66 Å and 2 Mn at 2.70 Å [cuboctahedron]"}, "shortest_distances_of_other_pairs_Å": {"Fe–Fe": 3.77, "Mn–Mn": 3.78, "Mn–Fe": 3.8}, "lowest_mixture_of_other_formulas": [{"formula": "FeRh7", "space_group": "Fm-3m", "share_of_atoms": 0.611, "formation_energy_eV_per_atom": -0.065, "structure_is_from": "Alexandria"}, {"formula": "MnFe2Rh3", "space_group": "P4/mmm", "share_of_atoms": 0.333, "formation_energy_eV_per_atom": -0.331, "structure_is_by_analogy": true}, {"formula": "MnRh7", "space_group": "Fm-3m", "share_of_atoms": 0.056, "formation_energy_eV_per_atom": -0.129, "structure_is_by_analogy": true}], "energy_above_that_mixture_meV_per_atom": 21}, "run_times": {"relaxation_and_ground_state": ["The learned potential PET-OMat, first guess at the structure, which DFT may not use (16 atoms): 10 s on 4 vCPUs (AMD EPYC).", "r²SCAN single point, 2 runs (16 atoms, spin-polarised): 22 s (50 k-points) and 60 s (200 k-points, light settings) on 4 vCPUs (Intel Xeon).", "r²SCAN single point, 17 runs (spin-polarised): from 7 s (16 atoms, 243 k-points, light settings) to 55 s (16 atoms, 972 k-points) on 16 vCPUs, summing to 8.2 min.", "r²SCAN relaxation (16 atoms, 196 k-points, spin-polarised, 5 steps): 27 s on 16 vCPUs (Intel Xeon).", "r²SCAN single point with band energies (16 atoms, 972 k-points, bands at 111 k-points, spin-polarised): 91 s on 16 vCPUs (Intel Xeon).", "Together these used 2.8 vCPU-hours."]}}